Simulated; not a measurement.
{"formula": "CoAuSn4", "space_group": "P4/mmm", "property": "orbital make-up of the electronic states", "method": {"name": "r²SCAN, with Löwdin's projections of the states", "program": "our DFT code", "known_error": "In our tests on 61 crystals, our DFT code and VASP agreed within 0.05 eV on a centre and 1 point on a share nine times in ten, but another choice of orbitals often changes a share by 10 to 60% of itself, and typically moves a centre by 0.1 eV, or by 0.3 for an early metal's d and 0.7 for a metal's p."}, "notes": ["Our DFT code projects the states on free atoms' orbitals, made orthogonal by Löwdin's method, and our own script averages over energy, so counts and shares are approximate.", "A shell's centre is the mean energy of the middle 80% of its filled states, over all its element's atoms, and its marks are the means around their 10% and 90% points. Its count includes its share of the bonds, so a formally empty shell has one too.", "Energies are from the Fermi level, and states are counted down to −12 eV, or −17 for Sn 5s and Sn 5p. A shell may have gaps between its marks, so its centre is a mean and needn't be a level. Weight in a distant band can pull a mark far out, and the centre too.", "Densities of states are of both spins, and are converged to about 5%, except beside narrow peaks and in dips. Those at the Fermi level are averaged over about 0.1 eV, so beside a steep edge they take in its tail.", "The rest of the states lies in shells that aren't named, such as most elements' outer s, or in no orbital, as between the atoms. Most metals' empty p shells aren't projected on, so their neighbours' counts and shares take in part of that weight.", "These states are calculated without spin–orbit coupling, which would split Au 5d and Sn 5p.", "The remaining notes are on the crystal's structure and ground state.", "r²SCAN puts the magnetic metals Cr, Fe and Co too low in energy beside many of their compounds, so one that has been made can seem unstable, most of all where that element is among its competing phases. r²SCAN puts grey tin, the reference for Sn, about 0.1 eV per atom too far below white tin, the metal (against the real difference in Mehl et al., arXiv:2010.07168). So a metal's formation energy can be about 0.1 eV too high for each Sn atom, as our fit to measured intermetallics also finds, with a wide scatter. That changes its energy above the hull only where elemental Sn is a competing phase."], "caution": "The crystal's structure or ground state is in some doubt; see the notes after the results.", "values": {"filled_shells": {"Co 3d": {"electrons_per_atom": 8.0, "centre_eV": -1.66, "lower_mark_eV": -3.1, "upper_mark_eV": -0.7}, "Au 5d": {"electrons_per_atom": 9.6, "centre_eV": -5.65, "lower_mark_eV": -7.0, "upper_mark_eV": -4.1}, "Sn 5s": {"electrons_per_atom": 1.5, "centre_eV": -7.53, "lower_mark_eV": -10.5, "upper_mark_eV": -2.3}, "Sn 5p": {"electrons_per_atom": 2.6, "centre_eV": -3.87, "lower_mark_eV": -8.4, "upper_mark_eV": -0.9}}, "states_at_the_fermi_level_per_eV_per_atom": 0.39, "mean_states_per_eV_per_atom_in_ranges_from_the_fermi_level": {"−1.5 to 0 eV": 0.7, "−0.3 to 0 eV": 0.35, "0 to 0.3 eV": 0.46, "0 to 1.5 eV": 0.45}, "shares_at_the_fermi_level_percent": {"Sn 5p": 41, "Co 3d": 34, "Sn 5s": 16, "Au 5d": 4, "the rest": 6}, "states_at_the_fermi_level_per_eV_per_atom_of_its_element": {"Co 3d": 0.78, "Au 5d": 0.09, "Sn 5s": 0.092, "Sn 5p": 0.24}}, "structure": {"cell": {"a": 4.497, "c": 6.604}, "sites": [["Co", "1a", 0, 0, 0], ["Au", "1d", 0.5, 0.5, 0.5], ["Sn", "4i", 0, 0.5, 0.2306]], "relaxed_in": "r²SCAN", "starting_structure": "a calculated one from the Alexandria database"}, "ground_state": {"method": "r²SCAN", "program": "our DFT code", "energy_above_hull_meV_per_atom": 69, "magnetic_order": "ferromagnetic", "kind_of_order_is_decided_in_this_method": false}, "notes_on_the_results": {"notes": ["Within 1.5 eV of the Fermi level the density of states, per eV and atom and averaged over about 0.1 eV, is highest (1.17) at −1.20 eV. It stays above half of that from −2.93 to −0.68 eV, which reaches beyond those 1.5 eV. Within 1.5 eV of the Fermi level it is lowest (0.29) at the upper end of that range.", "The remaining notes are on the crystal's structure and ground state.", "The magnetic order is undecided, since the lowest states are too close to rank with confidence. DFT often gives a metal weak moments that the real one lacks, so this one's may not be real."]}, "run_times": {"this_property": ["Our DFT code, r²SCAN single point with density of states, 2 runs (6 atoms, 384 k-points, 2,250-point k-mesh for the density of states, spin-polarised): 36 to 45 s each on 16 vCPUs (AMD EPYC)."]}}